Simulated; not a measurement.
{"formula": "Ba2Ni2Zn", "space_group": "Immm", "property": "Bader charges", "method": {"name": "r²SCAN, with Bader's analysis of the density", "program": "our DFT code", "known_error": "In our tests on over 100 crystals, our DFT code's and VASP's mean charges of an element differed by 0.01 e in the median, and by about 0.3 e at most, in perchlorates, where our DFT code's match a calculation with all the electrons."}, "notes": ["A Bader charge is not an oxidation state: in a salt it's usually smaller, and in an alloy it also counts how the atoms share the space.", "Our own script averages the atoms' charges, and gives any maximum of the density on a bond between two like atoms of a non-metal or metalloid to those atoms.", "Electrons between the atoms, as in an electride, count as an atom's unless the density has a maximum there."], "caution": "The crystal's structure or ground state is in some doubt; see the notes after the results.", "structure": {"cell": {"a": 4.359, "b": 6.122, "c": 9.565}, "sites": [["Ba", "4i", 0, 0, 0.3153], ["Ni", "4g", 0, 0.1874, 0], ["Zn", "2b", 0, 0.5, 0.5]], "relaxed_in": "r²SCAN", "starting_structure": "a guess, made by putting other elements into a structure that a learned potential had relaxed, and scaling its cell"}, "values": {"mean_charges_e": {"Ba": 1.04, "Ni": -0.88, "Zn": -0.32}, "mean_basin_volumes_Å3": {"Ba": 29.2, "Ni": 23.5, "Zn": 22.1}}, "ground_state": {"method": "r²SCAN", "program": "our DFT code", "energy_above_hull_meV_per_atom": 99, "magnetic_order": "none"}, "notes_on_the_results": {"notes": ["The remaining notes are on the crystal's structure and ground state.", "Another structure of this formula, one from Alexandria in space group R-3m, lies 99 meV per atom below the crystal."]}, "run_times": {"this_property": ["Our DFT code, r²SCAN single point with Bader charges (5 atoms, 768 k-points): 37 s on 4 vCPUs (Intel Xeon)."]}}